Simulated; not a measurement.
{"formula": "Co2MnSb", "space_group": "Fm-3m", "property": "surface energy and work function", "of": {"face": "(1 1 0)", "termination": "Co2MnSb, with Co2MnSb at 2.11 Å beneath it as cut"}, "method": {"name": "r²SCAN on a slab", "program": "dft", "known_error": "In our r²SCAN tests on four faces of Fe and Ni, work functions were 0.25 to 1.0 eV too low, and Fe's mean surface energy matched measurement; other magnets' are untested."}, "notes": ["The slab was started in the crystal's magnetic order, and no other was tried at the face.", "The surface stress is rough: in our test on one face of a metal, it went from 0.8 to 1.9 N/m with the mesh and the thickness.", "The moments are sizes, for each element's outermost atoms, however deep those lie. Each is within a sphere whose radius is about 0.4 of its atom's shortest bond, so a change in that bond at the face changes the value by that alone.", "The cut breaks 15.9 Co–Co (2.99 Å), 15.9 Co–Mn (2.59 Å), 15.9 Co–Sb (2.59 Å) and 15.9 Mn–Sb (2.99 Å) bonds per nm², for the two new faces together.", "The slab is bare and stoichiometric. A learned potential (PET-OMat) chose its cut and starting positions, from which r²SCAN relaxed it. A reconstruction may have been missed, and no other thickness was tried.", "The values leave out spin–orbit coupling.", "The remaining notes are on the crystal's structure and ground state.", "r²SCAN can give a metal moments that are too large, or that the real one lacks, and can choose the wrong order."], "structure": {"cell": {"a": 5.973}, "sites": [["Co", "8c", 0.25, 0.25, 0.25], ["Mn", "4a", 0, 0, 0], ["Sb", "4b", 0.5, 0.5, 0.5]], "relaxed_in": "r²SCAN", "starting_structure": "a calculated one from the Materials Project", "slab": {"atoms": 20, "thickness_A": 10.6, "surface_cell": {"a": 4.22, "b": 5.97, "gamma": 90.0}}}, "values": {"surface_energy_J_per_m2": 1.6, "work_function_eV": 4.36, "tensile_surface_stress_averaged_over_directions_N_per_m": 2.3, "outer_atoms_move_out_from_slab_middle_A": {"Co": -0.08, "Mn": -0.05, "Sb": 0.13}, "moment_within_spheres_of_topmost_atoms_μB": {"Co": 1.47, "Mn": 3.78}, "their_moment_within_spheres_in_the_crystal_μB": {"Co": 1.29, "Mn": 3.6}}, "ground_state": {"method": "r²SCAN", "program": "dft", "energy_above_hull_meV_per_atom": 0, "magnetic_order": "ferromagnetic"}, "run_times": {"this_property": ["The learned potential PET-OMat, first guess at the structure, which DFT may not use (4 atoms): 10 s on 4 vCPUs (AMD EPYC).", "The learned potential PET-OMat, screening and relaxations of candidate slabs, 3 runs (at most 96 atoms): from 17 s (1 face) to 72 s (7 faces) on 16 vCPUs, summing to 1.8 min.", "r²SCAN relaxation in a fixed cell, 5 runs (spin-polarised, cell with vacuum): from 28 s (12 atoms, 81 k-points, 5 steps) to 1.8 min (32 atoms, 49 k-points, 7 steps) on 16 vCPUs (AMD EPYC), summing to 5.2 min.", "r²SCAN single point, 7 runs (spin-polarised): from 27 s (12 atoms, 169 k-points, cell with vacuum) to 3.0 min (32 atoms, 100 k-points, cell with vacuum) on 16 vCPUs (AMD EPYC), summing to 8.3 min.", "r²SCAN single point, 3 runs (4 atoms, spin-polarised): from 51 s (3,211 k-points) to 1.9 min (4,030 k-points) on 4 vCPUs (AMD EPYC), summing to 3.8 min.", "Together these used 4.4 vCPU-hours.", "These runs were for 5 cuts of its faces together."]}}